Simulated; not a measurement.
{"formula": "Au2PbBi", "space_group": "Amm2", "property": "electric field gradients and quadrupole couplings", "method": {"name": "r²SCAN", "program": "dft", "known_error": "These runs use's own PAW data, which differ from the ground state's."}, "notes": ["Spin–orbit coupling is left out, which can move the gradients at and beside Au, Pb and Bi. In our tests it moved some heavy elements' by next to nothing, and Bi's in Bi₂Se₃ by over half.", "We haven't compared a gradient at Pb with measurement, so the known error doesn't cover it."], "caution": "Some of these results are doubtful; see the notes after them.", "structure": {"cell": {"a": 4.219, "b": 4.167, "c": 11.066}, "sites": [["Au", "2a", 0, 0, 0], ["Au", "2b", 0.5, 0, 0.1809], ["Pb", "2a", 0, 0, 0.735], ["Bi", "2b", 0.5, 0, 0.4455]], "relaxed_in": "r²SCAN", "starting_structure": "a calculated one, made by putting other elements into a structure from the Materials Project or the Crystallography Open Database and relaxing it with the learned potential PET-OMat"}, "values": {"sites": {"Au1": {"Vzz_1e21_V_per_m2": -6.09, "asymmetry": 0.8, "isotope": "197Au", "quadrupole_coupling_size_MHz": 80.5, "highest_NQR_line_MHz": 44.4}, "Au2": {"Vzz_1e21_V_per_m2": 10.1, "asymmetry": 0.4, "isotope": "197Au", "quadrupole_coupling_size_MHz": 134, "highest_NQR_line_MHz": 68.8}, "Pb": {"Vzz_1e21_V_per_m2": 3.13, "asymmetry": 0.57}, "Bi": {"Vzz_1e21_V_per_m2": -12.2, "asymmetry": 0.11, "Vzz_axis": "along a", "isotope": "209Bi", "quadrupole_coupling_size_MHz": 125, "highest_NQR_line_MHz": 20.8}}}, "ground_state": {"method": "r²SCAN", "program": "dft", "energy_above_hull_meV_per_atom": 19, "magnetic_order": "none"}, "notes_on_the_results": {"notes": ["The gradients are for atoms at rest. Vzz is the tensor's principal value of largest size. A coupling is the size of eQVzz/h, for the isotope's tabulated quadrupole moment Q (Stone, IAEA, INDC(NDS)-0833, 2021, and for Bi arXiv:2503.19488). A site's number counts its element's sites in the structure's order.", "At Bi, a coarser mesh of k-points changes the gradient by 6%.", "By Löwdin's projections in the DFT code, Bi's p orbital along the axis of Vzz holds 1.09 electrons, and the two across it 1.05 each on average. These counts move charge from anions to cations, so they compare only between sites with like neighbours, and to about 0.03 electron. In our tests an imbalance of under 0.2 electron followed the gradient poorly.", "The gradient at Au1 and Au2 is less sure than the known error says. Those of linear gold(I) were 11 to 38% too small, and those of square-planar gold(III) up to 1.9 mm/s off, most of all where the measured one is near zero.", "At Au1, Au2 and Pb, a coarser mesh of k-points may change the gradient by up to a quarter, or by 0.04 × 10²¹ V/m² where it is small.", "Where the asymmetry is near 1, Vzz's sign and axis say little.", "The remaining notes are on the crystal's structure and ground state.", "The crystal lies 19 meV per atom above another structure of this formula, one from OQMD in space group P-6m2."]}, "run_times": {"this_property": ["r²SCAN single point with electric field gradients (4 atoms, 10,200 k-points): 80 s on 16 vCPUs (Intel Xeon).", "r²SCAN single point with electric field gradients on a coarser k-mesh as a check (4 atoms, 4,200 k-points): 43 s on 4 vCPUs (Intel Xeon).", "r²SCAN single point (4 atoms, 2,160 k-points): 37 s on 4 vCPUs (AMD EPYC).", "Together these used 27 vCPU-minutes."]}}